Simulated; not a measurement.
{"material": "amorphous Si₄O₅N₂", "defect": "Ir in place of Si", "method": "These results are calculated by density functional theory, in the hybrid HSE06 unless a key names another functional. The film is modelled by 6 periodic cells, with no surface, which were chosen from 32 for a low energy, a wide gap and few dangling bonds. First learned NEP potentials quenched them from the melt at about 4 K/ps and a chosen density, with springs against gas molecules, and the learned PET-MAD-S 1.6 annealed those. r²SCAN then aged each by keeping whichever of over 100 local disturbances lowered it, and r²SCAN+rVV10 relaxed it to zero stress. Plain r²SCAN then relaxed its atoms once more. Each site is a random Si atom of a cell. The film only relaxes about the defect, and isn't melted or annealed with it, so an impurity that was there during growth may be bonded otherwise. Our plane-wave PAW DFT code relaxed each charge at fixed volume and spin, first in r²SCAN (500 eV) from distorted starts and from the neighbouring charges' structures, and then in HSE06 (450 eV) from the best of those, at the k-point (¼, ¼, ¼), with Γ too for the band edges. Spin–orbit coupling and zero-point motion are left out. Charged cells have Kumagai and Oba's correction, and vertical levels that of Gake et al., both in our own code, with the film's dielectric constants from perturbation theory in r²SCAN, at Γ in one to three of its cells.", "known_error": "In our tests, mostly on vacancies, H and main-group guests in oxides and nitrides, a site's thermodynamic level in HSE06 moved by 0.05 eV in VASP at the same structures (root mean square), by 0.2 in a cell four times as large, and by 0.2 with 60% more starts, which moved a mean of six sites by 0.1. Most hardly moved, and a few by 1 eV or more. Those starts moved HSE06's vertical levels by 0.4 eV, and formation energies in both HSE06 and r²SCAN by 0.2, apart from two sites in Si₃N₄. Where we compared them, HSE06's gaps of such cells lay from about 1.5 eV under measured ones (SiO₂ and AlN) to about 1 over (Nb₂O₅), so whether a level near an edge is in a real film's gap isn't settled.", "check_against_measurements": "We found no measured level of an identified defect in an amorphous nitride. In HSE06, eleven vertical levels in amorphous oxides were 0.9 eV from measured absorption, photoemission and detrapping energies (root mean square), which misses our bar of 0.6, though an absorption also has the attraction that these leave out. The error in a change was 1.2 eV, against 2.1 for predicting none. HSE06's thermodynamic levels in two silicate glasses failed against redox potentials in melts: under 80% of pairs were in order, and changes were worse than predicting none. A melt compensates each charge and these cells don't, and the errors follow the defect's charge, by about 1 eV for each unit.", "warnings": ["Some of these results are doubtful; see the notes after them."], "definitions": "A level is the Fermi level at which two relaxed charges are equal in energy, whatever barrier lies between them. A vertical level keeps the atoms of its first charge, and has no attraction between electron and hole. Each method's edges are its own highest filled and lowest empty levels of the same cell with nothing added. They can be tail states, and they and the film's own traps can lie on the miscoordinated atoms that a fast quench leaves. U is the level at which a charge gains an electron less that at which it loses one. It is given only at sites where every carrier is on or beside the defect, and the spin on the Ir changes in both steps with no bond between anions made or broken, so its mean needn't be the difference of the mean levels. A carrier counts as spread if under about half of it lies in a sphere of 15 atoms' volume. So small a cell can't hold a shallow, hydrogen-like state. A state with no unpaired electron is spin-restricted. Each method has its own state of each charge, which is the lowest that it found, except that one with a spread carrier has to be 0.7 eV lower to count, and one with a carrier trapped elsewhere 0.5 eV. Charges that weren't tried can be lower, as the film itself can trap further carriers. A bond is any contact within 0.45 Å of the covalent radii's sum that no third atom bridges at over 80°. Formation energies have the Fermi level at the method's own valence edge, and exchange atoms with fcc Ir and Si. They leave out what the glass itself gained, where undoing the defect shows a gain. If the Ir held all the change, its formal valence would be the charge plus 4. An atom's spin or share is that in its Voronoi cell.", "charges_tried": ["+1", "0", "−1", "−2"], "charges_left_out_as_too_large_for_the_cell": ["−3"], "site": "1 of 6", "place_angstrom": [1.03, 2.44, 8.3], "bonds_of_the_Si_that_was_there_in_r2scan": "O at 1.63, O at 1.64, N at 1.72, N at 1.73 Å", "the_host_cells_atoms_by_number_of_bonds_in_r2scan": {"N": {"3": 20}, "O": {"2": 50}, "Si": {"4": 40}}, "structure_before_relaxing_made_from_the_r2scan_host": {"lattice_angstrom": [[11.574, -0.04, 0.203], [-0.044, 11.236, -0.075], [0.204, -0.074, 11.599]], "positions_angstrom": {"N1": [2.67, 6.9, 1.96], "N2": [1.54, 3.91, 9.04], "N3": [3.67, 4.65, 10.01], "N4": [10.98, 0.37, 2.3], "N5": [0.62, 5.3, 3.11], "N6": [0.27, 7.25, 7.81], "N7": [1.15, 5.14, 0.28], "N8": [6.5, 8.74, 4.16], "N9": [10.29, 5.96, 1.54], "N10": [2.75, 3.07, 4.61], "N11": [1.92, 1.65, 2.44], "N12": [7.87, 10.14, 11.27], "N13": [1.7, 2.28, 6.72], "N14": [1.36, 7.11, 5.52], "N15": [8.42, 1.54, 7.54], "N16": [3.26, 4.47, 2.18], "N17": [1.49, 9.8, 2.0], "N18": [11.43, 2.34, 4.51], "N19": [8.1, 7.32, 2.9], "N20": [2.43, 0.16, 0.03], "O21": [5.03, 6.6, 9.18], "O22": [5.14, 10.23, 11.0], "O23": [9.09, 9.21, 4.62], "O24": [10.49, 8.68, 2.41], "O25": [7.11, 7.86, 7.9], "O26": [2.79, 9.64, 9.6], "O27": [0.71, 4.52, 5.67], "O28": [4.56, 1.7, 6.12], "O29": [4.95, 10.43, 5.58], "O30": [8.1, 6.98, 5.73], "O31": [11.71, 1.29, 11.48], "O32": [6.52, 8.1, 10.41], "O33": [8.93, 1.25, 0.52], "O34": [4.67, 2.24, 2.72], "O35": [6.33, 2.94, 8.44], "O36": [5.36, 6.6, 2.75], "O37": [9.65, 4.29, 3.81], "O38": [0.66, 7.75, 0.39], "O39": [8.67, 1.97, 4.79], "O40": [6.57, 4.82, 10.17], "O41": [9.39, 6.57, 8.12], "O42": [7.19, 5.27, 7.56], "O43": [3.96, 11.08, 2.03], "O44": [6.07, 8.76, 1.37], "O45": [10.72, 8.95, 6.55], "O46": [6.19, 0.11, 3.42], "O47": [8.95, 7.99, 0.44], "O48": [11.11, 3.14, 2.02], "O49": [4.96, 9.07, 8.33], "O50": [9.83, 3.55, 6.44], "O51": [6.29, 0.99, 0.99], "O52": [2.81, 6.11, 7.8], "O53": [3.79, 3.86, 7.25], "O54": [8.78, 3.76, 8.95], "O55": [-0.03, 10.13, 4.14], "O56": [10.63, 6.48, 5.3], "O57": [3.46, 11.07, 7.55], "O58": [9.87, 8.58, 9.67], "O59": [10.29, 10.28, -0.01], "O60": [2.61, 8.63, 7.2], "O61": [1.62, 1.22, 9.22], "O62": [2.36, 2.65, 11.34], "O63": [7.38, 11.01, 5.55], "O64": [10.97, 2.32, 8.45], "O65": [6.02, 0.39, 7.92], "O66": [7.38, 1.24, 10.1], "O67": [10.99, 6.29, 10.4], "O68": [3.18, 8.76, 0.27], "O69": [9.99, 0.11, 6.04], "O70": [4.81, 6.0, 0.34], "Si71": [4.82, 0.29, 6.83], "Si72": [9.46, 7.47, 1.89], "Si73": [10.55, 7.19, 9.12], "Si74": [10.32, 9.93, 5.36], "Si75": [7.99, 6.66, 7.31], "Si76": [7.72, 0.6, 11.55], "Si77": [11.48, 6.28, 0.26], "Si78": [3.31, 2.71, 6.21], "Si79": [10.71, 4.64, 2.61], "Si80": [1.83, 5.39, 1.9], "Si81": [1.97, 8.3, 1.23], "Si82": [9.33, 9.21, 11.08], "Si83": [0.55, 5.83, 4.74], "Si84": [7.03, 1.47, 8.54], "Si85": [4.16, 6.0, 1.83], "Si86": [5.09, 5.49, 10.39], "Si87": [9.56, 2.81, 7.87], "Si88": [7.22, 4.23, 8.8], "Si89": [0.19, 1.89, 2.67], "Si90": [10.39, 0.54, 0.69], "Si91": [3.44, 9.58, 8.15], "Si92": [3.52, 10.02, 10.98], "Si93": [2.18, 4.1, 10.68], "Si94": [6.43, 7.84, 2.67], "Si95": [6.4, 9.29, 11.47], "Si96": [2.42, 0.09, 1.76], "Si97": [11.45, 9.98, 2.73], "Si98": [1.88, 7.21, 7.16], "Si99": [5.89, 7.92, 8.93], "Si100": [5.31, 0.81, 2.28], "Si101": [11.34, 7.48, 6.39], "Si102": [2.99, 4.64, 8.42], "Si103": [8.55, 0.85, 5.99], "Si104": [1.13, 3.0, 5.26], "Si105": [1.7, 1.26, 10.84], "Si106": [8.04, 8.01, 4.49], "Si107": [6.23, 10.35, 4.61], "Si108": [3.19, 2.88, 2.95], "Si109": [9.87, 3.07, 4.88], "Ir110": [1.03, 2.44, 8.3]}}, "gap_in_hse06_ev": 5.95, "gap_in_r2scan_ev": 4.99, "levels": [{"charges": "+1/0", "above_valence_edge_in_hse06_ev": 1.48, "below_conduction_edge_in_hse06_ev": 4.47, "above_valence_edge_in_r2scan_ev": 0.98}, {"charges": "0/−1", "above_valence_edge_in_hse06_ev": 3.28, "below_conduction_edge_in_hse06_ev": 2.67, "above_valence_edge_in_r2scan_ev": 2.78}, {"charges": "−1/−2", "above_valence_edge_in_hse06_ev": 5.37, "below_conduction_edge_in_hse06_ev": 0.58, "above_valence_edge_in_r2scan_ev": 4.58}], "vertical_levels": [{"from_charge": "+1", "to_charge": "0", "above_valence_edge_in_hse06_ev": 2.82, "below_conduction_edge_in_hse06_ev": 3.13}, {"from_charge": "0", "to_charge": "+1", "above_valence_edge_in_hse06_ev": 0.32, "below_conduction_edge_in_hse06_ev": 5.63}, {"from_charge": "0", "to_charge": "−1", "above_valence_edge_in_hse06_ev": 4.31, "below_conduction_edge_in_hse06_ev": 1.64}, {"from_charge": "−1", "to_charge": "0", "above_valence_edge_in_hse06_ev": 2.35, "below_conduction_edge_in_hse06_ev": 3.6}, {"from_charge": "−1", "to_charge": "−2", "above_valence_edge_in_hse06_ev": 6.53, "below_conduction_edge_in_hse06_ev": -0.58, "notes_on_hse06": ["Here it lies within the conduction band."]}, {"from_charge": "−2", "to_charge": "−1", "above_valence_edge_in_hse06_ev": 3.81, "below_conduction_edge_in_hse06_ev": 2.14}], "u_by_charge_in_hse06_ev": {"0": 1.8, "−1": 2.09}, "states_in_hse06": [{"charge": "+1", "unpaired_electrons": 0, "carriers": "on or beside the defect", "lowest_of_the_charges_tried_at_fermi_levels": "below 1.48 eV", "formation_energy_in_r2scan_ev": 7.53, "correction_included_in_hse06_ev": 0.49, "bonds_of_the_added_Ir": "N at 1.82, O at 1.83, O at 1.86, N at 1.96 Å", "other_minima": [{"uncorrected_energy_over_this_in_hse06_ev": 0.35, "unpaired_electrons": 2}], "unpaired_electrons_tried_in_either_method": [0, 2, 4], "starts": {"HSE06": 2, "r²SCAN": 12}, "largest_force_ev_per_angstrom": 0.027, "relaxed_positions_of_atoms_that_moved_over_0.15_angstrom": {"N4": [11.05, 0.42, 2.17], "N15": [8.22, 1.61, 7.42], "O31": [11.78, 1.28, 11.26], "O55": [-0.11, 10.29, 4.09], "O61": [2.01, 1.11, 9.23], "O64": [10.67, 2.13, 8.35], "Si87": [9.34, 2.84, 7.74], "Ir110": [0.88, 2.38, 8.48]}}, {"charge": "0", "unpaired_electrons": 1, "carriers": "on or beside the defect", "lowest_of_the_charges_tried_at_fermi_levels": "above 1.48 eV and below 3.28 eV", "formation_energy_in_r2scan_ev": 8.51, "bonds_of_the_added_Ir": "O at 1.88, N at 1.91, O at 1.95, N at 1.96 Å", "atoms_with_most_spin": [{"atom": "Ir110", "spin": 0.64}, {"atom": "N2", "spin": 0.15, "from_the_added_atom_angstrom": 1.9, "bonds": "Si at 1.75, Si at 1.77, Ir at 1.91 Å"}, {"atom": "O61", "spin": 0.1, "from_the_added_atom_angstrom": 1.9, "bonds": "Si at 1.61, Ir at 1.95 Å"}], "other_minima": [{"uncorrected_energy_over_this_in_hse06_ev": 0.8, "unpaired_electrons": 3}], "unpaired_electrons_tried_in_either_method": [1, 3, 5], "starts": {"HSE06": 2, "r²SCAN": 13}, "largest_force_ev_per_angstrom": 0.021, "relaxed_positions_of_atoms_that_moved_over_0.15_angstrom": {"N2": [1.48, 3.83, 9.22], "N4": [11.08, 0.46, 2.05], "N15": [8.16, 1.64, 7.38], "N20": [2.53, 0.15, 0.16], "O21": [4.92, 6.66, 9.27], "O27": [0.53, 4.48, 5.7], "O28": [4.44, 1.63, 6.05], "O31": [11.86, 1.27, 11.1], "O33": [9.03, 1.3, 0.26], "O35": [6.16, 2.94, 8.52], "O37": [9.57, 4.26, 3.64], "O39": [8.64, 1.88, 4.65], "O45": [11.04, 9.11, 6.43], "O50": [9.51, 3.69, 6.23], "O52": [2.68, 5.92, 7.85], "O53": [3.72, 3.69, 7.35], "O54": [8.65, 3.78, 8.87], "O55": [-0.18, 10.43, 4.0], "O57": [3.35, 10.89, 7.38], "O59": [10.36, 10.32, -0.18], "O60": [2.62, 8.44, 7.39], "O61": [2.37, 1.25, 9.33], "O62": [2.39, 2.68, 11.57], "O64": [10.7, 2.28, 8.02], "O65": [5.85, 0.38, 7.87], "Si71": [4.71, 0.21, 6.74], "Si84": [6.86, 1.47, 8.48], "Si87": [9.3, 2.9, 7.66], "Si90": [10.5, 0.61, 0.43], "Si93": [2.18, 4.08, 10.83], "Si98": [1.83, 7.07, 7.22], "Si102": [2.93, 4.49, 8.5], "Si105": [1.97, 1.27, 10.88], "Si109": [9.75, 3.07, 4.74], "Ir110": [0.86, 2.17, 8.51]}}, {"charge": "−1", "unpaired_electrons": 0, "carriers": "on or beside the defect", "lowest_of_the_charges_tried_at_fermi_levels": "above 3.28 eV and below 5.37 eV", "formation_energy_in_r2scan_ev": 11.28, "correction_included_in_hse06_ev": 0.18, "bonds_of_the_added_Ir": "O at 1.94, N at 1.97, N at 2.00, O at 2.05, O at 2.45 Å", "other_minima": [{"uncorrected_energy_over_this_in_hse06_ev": 0.39, "unpaired_electrons": 2}], "unpaired_electrons_tried_in_either_method": [0, 2, 4], "starts": {"HSE06": 2, "r²SCAN": 22}, "largest_force_ev_per_angstrom": 0.025, "relaxed_positions_of_atoms_that_moved_over_0.15_angstrom": {"N2": [1.44, 3.75, 9.28], "N4": [11.11, 0.47, 1.99], "N13": [1.58, 2.15, 6.69], "N14": [1.44, 6.98, 5.58], "N15": [8.13, 1.65, 7.37], "N20": [2.55, 0.16, 0.17], "O21": [4.89, 6.67, 9.29], "O23": [9.18, 9.11, 4.77], "O27": [0.49, 4.45, 5.69], "O28": [4.4, 1.59, 6.03], "O31": [11.92, 1.23, 11.01], "O33": [9.06, 1.29, 0.21], "O35": [6.13, 2.93, 8.52], "O37": [9.57, 4.26, 3.63], "O39": [8.66, 1.85, 4.65], "O42": [7.01, 5.26, 7.53], "O45": [11.16, 9.14, 6.38], "O50": [9.47, 3.69, 6.22], "O52": [2.63, 5.81, 7.88], "O53": [3.7, 3.63, 7.39], "O54": [8.61, 3.79, 8.86], "O55": [-0.22, 10.5, 3.96], "O56": [10.67, 6.63, 5.24], "O57": [3.32, 10.82, 7.35], "O59": [10.38, 10.31, -0.21], "O60": [2.66, 8.34, 7.45], "O61": [2.61, 1.32, 9.37], "O62": [2.36, 2.68, 11.67], "O64": [10.67, 2.28, 8.04], "O65": [5.82, 0.38, 7.87], "O66": [7.29, 1.16, 10.0], "O69": [9.87, 0.09, 6.16], "Si71": [4.68, 0.18, 6.74], "Si78": [3.17, 2.6, 6.25], "Si84": [6.84, 1.47, 8.47], "Si87": [9.3, 2.9, 7.67], "Si88": [7.05, 4.23, 8.79], "Si90": [10.55, 0.62, 0.35], "Si93": [2.14, 4.04, 10.83], "Si97": [11.43, 10.1, 2.59], "Si98": [1.83, 6.99, 7.25], "Si101": [11.47, 7.58, 6.32], "Si102": [2.86, 4.37, 8.55], "Si105": [2.06, 1.31, 10.84], "Si109": [9.75, 3.07, 4.75], "Ir110": [0.87, 1.99, 8.53]}}, {"charge": "−2", "unpaired_electrons": 1, "carriers": "on or beside the defect", "lowest_of_the_charges_tried_at_fermi_levels": "above 5.37 eV", "formation_energy_in_r2scan_ev": 15.86, "correction_included_in_hse06_ev": 1.03, "bonds_of_the_added_Ir": "O at 1.97, N at 2.01, N at 2.05, O at 2.06 Å", "atoms_with_most_spin": [{"atom": "Ir110", "spin": 0.74}], "other_minima": [{"uncorrected_energy_over_this_in_hse06_ev": 0.09, "unpaired_electrons": 1}, {"uncorrected_energy_over_this_in_hse06_ev": 0.44, "unpaired_electrons": 3}], "unpaired_electrons_tried_in_either_method": [1, 3], "starts": {"HSE06": 3, "r²SCAN": 20}, "largest_force_ev_per_angstrom": 0.024, "relaxed_positions_of_atoms_that_moved_over_0.15_angstrom": {"N2": [1.14, 3.98, 9.54], "N3": [3.56, 4.44, 10.07], "N4": [11.05, 0.44, 2.09], "N7": [1.18, 5.25, 0.46], "N13": [1.65, 1.88, 6.5], "N14": [1.41, 6.95, 5.64], "N15": [8.25, 1.64, 7.39], "N18": [11.32, 2.37, 4.4], "N20": [2.56, 0.2, 0.16], "O21": [4.85, 6.6, 9.25], "O23": [9.17, 9.12, 4.74], "O27": [0.54, 4.37, 5.71], "O28": [4.49, 1.6, 6.04], "O31": [11.9, 1.14, 11.17], "O33": [9.03, 1.25, 0.27], "O35": [6.16, 2.89, 8.43], "O37": [9.56, 4.26, 3.59], "O39": [8.67, 1.84, 4.64], "O40": [6.42, 4.8, 10.11], "O41": [9.27, 6.49, 8.19], "O42": [7.0, 5.25, 7.51], "O45": [11.06, 9.07, 6.44], "O50": [9.33, 3.77, 6.14], "O52": [2.52, 5.71, 7.94], "O53": [3.6, 3.62, 7.36], "O54": [8.6, 3.79, 8.83], "O55": [-0.13, 10.38, 4.02], "O57": [3.37, 10.81, 7.36], "O60": [2.66, 8.28, 7.49], "O61": [2.59, 1.43, 9.4], "O62": [2.29, 2.7, 11.74], "O64": [10.84, 2.65, 7.79], "Si71": [4.73, 0.18, 6.75], "Si78": [3.2, 2.56, 6.2], "Si80": [1.84, 5.47, 2.05], "Si83": [0.51, 5.72, 4.85], "Si84": [6.91, 1.46, 8.44], "Si86": [4.89, 5.39, 10.36], "Si87": [9.35, 2.99, 7.61], "Si88": [7.03, 4.2, 8.75], "Si90": [10.52, 0.56, 0.44], "Si93": [2.08, 4.08, 10.92], "Si98": [1.81, 6.94, 7.32], "Si102": [2.61, 4.2, 8.57], "Si104": [1.03, 2.86, 5.26], "Si105": [1.98, 1.36, 10.86], "Si109": [9.73, 3.09, 4.72], "Ir110": [1.03, 2.3, 8.37]}}], "notes_on_the_results": {"warnings": ["HSE06 often shares a hole between two O in silica, as at five of our six sites of Al there, where spin resonance finds it on one."]}}